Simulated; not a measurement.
{"step": "Ge• + H₂ → Ge–H + H", "site": "a dangling bond on Ge, backed by two Ge and one O", "place": "0.6 Å into the Ge from interface 1, Ge(001) under SiO₂", "stack": "SiO₂ on Ge(001)", "series": ["a molecule that passivates one dangling bond and frees an H atom (at H98, a dangling bond on Ge, backed by two Ge and one O) in a stack of SiO₂ on Ge(001), by the molecule", "the step X• + H₂ → X–H + H (X is the site's own atom), at the dangling bonds in a stack of SiO₂ on Ge(001)"], "model": "The clean cell has 201 atoms and is 11.4 × 11.4 Å in the plane. It repeats 17 Å of Ge and 12 Å of amorphous SiO₂, with no vacuum. In the plane the Ge has r²SCAN's lattice constant (a = 5.677 Å). The film is one small, fully bonded network of about 2.2 g/cm³, which stands in for the glass. The channel's atoms with one, two and three bonds to O number 2, 5 and 0 at interface 1, and 2, 6 and 0 at interface 2. The cell is one of 48 networks that were annealed by switching bonds under a model of springs, with four H atoms on chosen sorts of site. The learned potential PET-MAD relaxed the lowest, and r²SCAN chose among eight for a low energy, a clean gap, a small field in the channel and a usual density. The cell was aged until 47 anneals and pushes with PET-MAD proposed nothing that r²SCAN put 0.01 eV lower. r²SCAN then relaxed its atoms and its period. A real interface has many local structures, and this is only one.", "method": "Plane-wave PAW DFT in our DFT code, with waves that fade out about a cutoff of 510 eV and end at 561, the one k-point (¼, ¼, ¼) and 0.01 eV of Gaussian smearing. A model of springs sketched routes for this step, with its possible partners and the sides from which they meet. A learned potential followed those, and proposed 4 routes. The meta-GGA r²SCAN took a single point at each one's top, and relaxed the ends of each, with all atoms free in a fixed lattice. It ran a climbing-image nudged elastic band of five inner images on 2 of them, and the one with about the lowest top is given, with a preference for the named bonds and for low ends. The screened hybrid HSE06 then relaxed that route's ends and band again. The values in the double range-separated hybrid HISS and the long-range corrected hybrid LC-ωPBE are single points on HSE06's structures. The values in r²SCAN+rVV10 and the GGA RPBE are single points on r²SCAN's structures. The periodic images of each stage's fitted dipole are removed by this study's own model of layered dielectrics. Every functional's start, top and end were solved with a search for lower electronic states. This is one step at one site of one model, and another mechanism can be lower. The energies have no vibrations, tunnelling or temperature.", "known_errors": "Against 10 measured activation energies of H₂'s reaction with dangling bonds and of the H's loss, with zero-point terms, HSE06 was 0.35 eV off on average (16% of their size). That missed our marks, but beat predicting no change between like cases. The others' mean misses were: HISS 0.36 eV (17%), r²SCAN 0.39 eV (18%). At the Si and Ge of a channel, its barriers counted from H₂ in the gas were on average 0.33 eV too low (21%), and its energies to free an H atom 0.48 eV too high (18%). Some of the measured barriers count from H₂ dissolved in the oxide, which could move that first error by 0.1 eV (6%) either way. Those are all in Si, SiGe, SiC or SiO₂, and no other material's, passivant's or step's energy was checked. In 162 cases drawn at random, a wider search from another seed found a top over 0.1 eV lower in r²SCAN for 11, by up to 1.05 eV (65% of its barrier). In 124 cases, VASP's r²SCAN barrier on the same structures differed by 0.01 eV on average (0.9%). A site alone was relaxed once from the clean stack's structure, with no search for lower forms. ", "notes": ["In HSE06 and r²SCAN the H that is given off ends bonded to Ge81, and not as a free atom.", "In HSE06, HISS, r²SCAN, r²SCAN+rVV10 and RPBE the end has a hole in the stack's own bands, or on atoms further from the site. Its energy then may depend on this thin cell, so no barrier or reaction energy uses it.", "In LC-ωPBE the end has spin or a change of bonds elsewhere in the stack. Its energy then depends on this thin cell, so no barrier or reaction energy uses it."], "conventions": "The reaction energy is the end's less the start's. Each is this route's own local minimum, with the reactants or the products side by side, and their lowest form can lie well under it. Atoms keep their numbers in the clean stack, but for added ones and the site's own H, which follow those, and z runs across the layers. Each near atom is given in one periodic image, so a bond may cross the cell's edge. An IAO charge is an atom's charge in our DFT code's intrinsic atomic orbitals.", "bonds_in_HSE06": {"broken": ["Ge76–Ge81", "H202–H203"], "formed": ["Ge81–H203", "Ge94–H202"]}, "barrier_eV": {"HSE06": 0.87, "HISS": 1.02, "LC-ωPBE": 1.19, "r²SCAN": 0.82, "r²SCAN+rVV10": 0.83, "RPBE": 0.75}, "eV over the neutral dangling bond alone and H₂ in the gas": {"start": {"HSE06": 0.19, "HISS": 0.12, "LC-ωPBE": 0.12, "r²SCAN": 0.12, "r²SCAN+rVV10": 0.02, "RPBE": 0.51}, "top": {"HSE06": 1.06, "HISS": 1.15, "LC-ωPBE": 1.32, "r²SCAN": 0.94, "r²SCAN+rVV10": 0.85, "RPBE": 1.26}}, "eV over the neutral passivated site alone and a free H atom": {"start": {"HSE06": -1.2, "HISS": -1.15, "LC-ωPBE": -1.03, "r²SCAN": -1.39, "r²SCAN+rVV10": -1.46, "RPBE": -1.23}, "top": {"HSE06": -0.33, "HISS": -0.13, "LC-ωPBE": 0.17, "r²SCAN": -0.57, "r²SCAN+rVV10": -0.63, "RPBE": -0.48}}, "reaction_energy_between_the_separated_parts_eV": {"HSE06": 1.4, "HISS": 1.28, "LC-ωPBE": 1.15, "r²SCAN": 1.51, "r²SCAN+rVV10": 1.48, "RPBE": 1.74}, "agreement_of_the_functionals": {"spread_of_the_barrier": "0.44 eV, or 51% of HSE06's barrier"}, "paths": {"HSE06": {"distance_along_it_angstrom": [0.0, 0.97, 1.98, 3.01, 4.0, 4.77, 5.39], "uncorrected_energy_eV": [0.0, 0.01, 0.12, 0.4, 0.87, 0.64, 0.59], "lengths_angstrom": {"Ge76–Ge81": [2.46, 2.46, 2.45, 2.45, 2.56, 2.72, 3.05], "Ge81–H203": [3.99, 3.81, 3.09, 2.52, 1.78, 1.59, 1.57], "Ge94–H202": [2.8, 2.63, 2.38, 2.12, 1.65, 1.52, 1.53], "H202–H203": [0.74, 0.74, 0.75, 0.76, 1.08, 1.95, 2.24]}}, "r²SCAN": {"distance_along_it_angstrom": [0.0, 0.87, 1.72, 2.61, 3.31, 4.07, 5.2], "uncorrected_energy_eV": [0.0, 0.01, 0.08, 0.27, 0.5, 0.82, 0.59], "lengths_angstrom": {"Ge76–Ge81": [2.46, 2.46, 2.45, 2.45, 2.45, 2.57, 2.9], "Ge81–H203": [4.05, 3.93, 3.27, 2.75, 2.36, 1.75, 1.58], "Ge94–H202": [2.8, 2.65, 2.46, 2.21, 2.02, 1.64, 1.52], "H202–H203": [0.74, 0.74, 0.74, 0.75, 0.77, 1.1, 2.24]}}}, "hydrogen's_vibrations_in_r²SCAN": {"moving_atoms_with_all_others_held": ["H202", "H203"], "harmonic_modes_per_cm": {"start": [184, 220, 398, 437, 484, 4400], "top": ["771i", 492, 714, 861, 924, 1539], "end": [515, 601, 688, 707, 1810, 2147], "H₂ in the gas": [4437]}, "zero_point_energy_to_add_eV": {"barrier": {"H": -0.099, "D": -0.07}, "top_over_H₂_in_the_gas": {"H": 0.01, "D": 0.0}, "reverse_barrier": {"H": -0.12, "D": -0.085}, "reaction_energy": {"H": 0.021, "D": 0.015}}}, "rates": {"about": "Estimates as (kT/h) exp(−barrier/kT), with any zero-point term above, and with no entropy or tunnelling. They are for atoms that already lie as at that end, so the supply of a reactant isn't in them. A barrier under 0.15 eV has none, nor has a path with no top between its ends, or an end that is held or that lies over a dip. The isotope ratio is from the harmonic partition functions of the modes above. An error of 0.1 eV is a factor of 18 at 125 °C, and of 6 at 400 °C.", "forward at 125 °C": {"log10_per_second": {"HSE06": 3.2, "HISS": 1.3, "LC-ωPBE": -0.9, "r²SCAN": 3.8, "r²SCAN+rVV10": 3.7, "RPBE": 4.7}, "spread_in_decades": 5.6, "rate_over_that_with_D_for_every_moving_H": 4.2}, "forward at 400 °C": {"log10_per_second": {"HSE06": 7.4, "HISS": 6.3, "LC-ωPBE": 5.0, "r²SCAN": 7.7, "r²SCAN+rVV10": 7.7, "RPBE": 8.3}, "spread_in_decades": 3.3, "rate_over_that_with_D_for_every_moving_H": 2.8}}, "electrons_in_HSE06": {"gap of Ge, eV": 0.67, "start": {"iao_charges": {"H202": 0.0, "H203": 0.0, "Ge94": 0.54}, "hirshfeld_spins": {"Ge94": 0.48, "Ge86": 0.09, "Ge85": 0.08}, "localised orbitals over the valence edge of Ge": [{"eV": -0.65, "spin": "up", "filling": 1.0, "largest_shares": {"Ge94": 0.31, "Ge86": 0.08, "Ge85": 0.07, "Ge77": 0.05}}, {"eV": 0.63, "spin": "down", "filling": 0.0, "largest_shares": {"Ge94": 0.3, "Ge86": 0.08, "Ge85": 0.08, "Ge78": 0.04}}]}, "top": {"iao_charges": {"H202": -0.04, "H203": -0.01, "Ge94": 0.6}, "hirshfeld_spins": {"H203": 0.13, "Ge94": 0.13, "Ge76": 0.1, "Ge91": 0.1}, "localised orbitals over the valence edge of Ge": [{"eV": -0.02, "spin": "up", "filling": 1.0, "largest_shares": {"H203": 0.12, "Ge76": 0.1, "Ge91": 0.08, "Ge94": 0.07}}, {"eV": 0.67, "spin": "down", "filling": 0.0, "largest_shares": {"H203": 0.12, "Ge91": 0.08, "Ge76": 0.08, "Ge94": 0.07}}]}, "end": {"iao_charges": {"H202": -0.07, "H203": -0.05, "Ge94": 0.61}, "hirshfeld_spins": {"Ge76": 0.37, "H203": 0.07}}}, "ends_in_HSE06": {"start": [{"atom": "H202", "bonds_angstrom": {"H203": 0.744}}, {"atom": "H203", "bonds_angstrom": {"H202": 0.744}}, {"atom": "Ge94", "bonds_angstrom": {"O173": 1.777, "Ge85": 2.463, "Ge86": 2.465}, "bond_angles_degrees": [107.5, 114.9, 115.3]}], "end": [{"atom": "H202", "bonds_angstrom": {"Ge94": 1.526}}, {"atom": "H203", "bonds_angstrom": {"Ge81": 1.567}}, {"atom": "Ge94", "bonds_angstrom": {"H202": 1.526, "O173": 1.776, "Ge85": 2.432, "Ge86": 2.45}, "bond_angles_degrees": [101.0, 102.0, 107.5, 109.1, 116.3, 119.4]}]}, "near_atoms_in_HSE06_angstrom": {"start": {"H203": [-0.08, -1.58, 1.84], "H202": [-0.58, -1.08, 2.08], "Ge81": [1.4, 0.39, -1.31], "Ge91": [0.41, 2.33, -0.16], "Ge94": [-2.45, -0.65, 0.05], "O172": [-0.45, 2.15, 1.39], "O157": [1.42, 0.77, 2.39], "Ge73": [0.01, -1.13, -2.66], "Ge86": [-1.42, -2.53, -1.18], "Ge90": [3.11, -0.8, -0.06], "O176": [2.54, -1.44, 1.5], "Si129": [0.24, 1.78, 2.8], "O173": [-2.94, -1.02, 1.71], "Si126": [2.34, -0.49, 2.78], "Ge88": [-1.38, 3.17, -1.57], "O167": [-0.81, 1.07, 3.78], "O137": [0.08, -3.94, 1.85], "Ge76": [2.86, 1.71, -2.78], "Ge89": [-0.27, -4.29, 0.14], "Ge80": [-2.85, 1.7, -2.83], "Ge85": [-4.22, 0.29, -1.39], "O134": [1.73, -1.35, 4.0], "Si115": [-4.23, -1.84, 2.23], "O199": [-1.71, -1.16, 4.89], "Si117": [-1.65, 0.45, 5.0], "Si120": [-0.71, -4.43, 3.18], "O147": [-4.64, -2.8, 1.0], "O131": [-0.41, -3.39, 4.38]}, "top, those over 0.1 Å from the start": {"H203": [0.0, 0.0, 0.0], "H202": [-1.06, 0.0, 0.22], "Ge81": [1.31, 0.34, -1.16], "Ge91": [0.48, 2.48, -0.13], "Ge94": [-2.49, -0.8, 0.08], "O172": [-0.39, 2.26, 1.41], "O157": [1.33, 0.68, 2.41], "O173": [-2.91, -1.11, 1.77], "O137": [0.01, -3.83, 1.84]}, "end, those over 0.1 Å from the start": {"H203": [0.33, -0.7, 0.24], "H202": [-1.58, 0.45, 0.17], "Ge81": [1.1, 0.1, -0.86], "Ge94": [-2.55, -0.72, 0.03], "O172": [-0.38, 2.27, 1.43], "O157": [1.36, 0.68, 2.39], "O176": [2.66, -1.49, 1.55], "O137": [0.01, -3.82, 1.83]}}, "other_routes_in_r²SCAN": ["Its top lies 0.15 eV over the given one's."], "run_times": ["r²SCAN relaxation in our DFT code (201 atoms): 65 s on 16 vCPUs (AMD EPYC).", "r²SCAN single point with a search for lower states in our DFT code, 5 runs (200 to 202 atoms): 143 to 337 s each on 16 vCPUs (AMD EPYC, Intel Xeon).", "sketches of the reaction's routes from a model of springs: 3 s on 2 vCPUs (Intel Xeon).", "searches for saddles and their ends with a learned potential, and not DFT (202 atoms): 62 s on one shared H100.", "r²SCAN single point in our DFT code, 4 runs (202 atoms): 204 to 363 s each on 16 vCPUs (Intel Xeon).", "r²SCAN relaxation of a reaction's end in our DFT code, 9 runs (200 to 202 atoms): 185 to 785 s each on 16 vCPUs (AMD EPYC, AMD EPYC 9755, Intel Xeon).", "r²SCAN elastic band in our DFT code, 2 runs (202 atoms): 1,398 to 2,503 s each on 32 vCPUs (Intel Xeon).", "HSE06 relaxation in our DFT code (201 atoms): 404 s on 16 vCPUs (AMD EPYC).", "HSE06 single point with a search for lower states in our DFT code (201 atoms): 45 s on one H200.", "HSE06 relaxation of a reaction's end in our DFT code, 2 runs (202 atoms): 838 to 1,090 s each on 32 vCPUs (Intel Xeon).", "HSE06 elastic band in our DFT code (202 atoms): 5,937 s on 60 vCPUs (AMD EPYC).", "HSE06 single point with a search for lower states in our DFT code, 4 runs (200 to 202 atoms): 44 to 59 s each on one H100.", "HSE06 relaxation of a reaction's end in our DFT code (200 atoms): 33 s on one H100.", "HISS single point with a search for lower states in our DFT code, 4 runs (200 to 202 atoms): 54 to 73 s each on one H100.", "HISS single point with a search for lower states in our DFT code (201 atoms): 64 s on one H200.", "RPBE single point with a search for lower states in our DFT code, 5 runs (200 to 202 atoms): 167 to 223 s each on 16 vCPUs (AMD EPYC, Intel Xeon).", "r²SCAN+rVV10 single point with a search for lower states in our DFT code, 5 runs (200 to 202 atoms): 232 to 669 s each on 16 vCPUs (AMD EPYC, AMD EPYC 9755, Intel Xeon).", "LC-ωPBE single point with a search for lower states in our DFT code, 5 runs (200 to 202 atoms): 75 to 116 s each on one H100.", "r²SCAN displacements of hydrogen in our DFT code, 3 runs (202 atoms): 1,772 to 2,236 s each on 16 vCPUs (AMD EPYC, Intel Xeon)."]}